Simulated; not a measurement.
{"formula": "Ca4Mn2O7", "space_group": "Cmce", "property": "surface energy and band edges", "of": {"face": "(1 0 0)", "termination": "2 O, with 2 Ca at 0.11 Å beneath it as cut"}, "method": {"name": "r²SCAN+U (U = 1.7 eV on Mn) on a slab, with HSE06 for the band edges that are marked so", "program": "dft", "known_error": "Magnets with a gap are untested, and on ten faces of other crystals ionisation energies were on average 0.8 eV too low in r²SCAN and 0.4 eV off in HSE06, and up to 1.7 and 1.1 too low. No slab in those tests had a U."}, "notes": ["The slab was started in the crystal's magnetic order, and no other was tried at the face.", "The moments are sizes, for each element's outermost atoms, however deep those lie. Each is within a sphere whose radius is about 0.4 of its atom's shortest bond, so a change in that bond at the face changes the value by that alone.", "The cut breaks 15.1 Ca–O (2.30 Å) bonds per nm², for the two new faces together.", "In the slab's middle, the orbitals that have a U started from the crystal's own filling. Near its faces they went on from a thinner slab's, which had started from that too. The free atoms were slightly shaken. The outer ions' other fillings weren't searched, and one may lie lower.", "The slab is bare and stoichiometric. A learned potential (PET-OMat) chose its cut and starting positions, from which r²SCAN+U relaxed it, with its middle held. A reconstruction may have been missed.", "The remaining notes are on the crystal's structure and ground state.", "In our tests on oxides, the gap in r²SCAN with a U missed measured ones by 0.5 eV on average, and was about as often too wide as too narrow.", "r²SCAN+U can choose the wrong magnetic order, or give one to a crystal that really has none."], "caution": "Some of these results are doubtful; see the notes after them.", "values": {"surface_energy_J_per_m2": 0.91, "ionisation_energy_eV": 3.39, "electron_affinity_eV": 1.05, "ionisation_energy_hse06_eV": 4.07, "electron_affinity_hse06_eV": 0.35, "gap_at_face_eV": 2.34, "tensile_surface_stress_averaged_over_directions_N_per_m": 2.1, "outer_atoms_move_out_from_slab_middle_A": {"O": 0.0}, "moment_within_spheres_of_topmost_atoms_μB": {"Mn": 3.09}, "their_moment_within_spheres_in_the_crystal_μB": {"Mn": 3.06}}, "structure": {"cell": {"a": 12.224, "b": 5.266, "c": 10.055}, "sites": [["Ca", "16g", 0.1516, 0.2128, 0.1246], ["Mn", "8f", 0, 0.2297, 0.376], ["O", "4a", 0, 0, 0], ["O", "8f", 0, 0.0853, 0.6998], ["O", "16g", 0.1604, 0.2297, 0.3809]], "relaxed_in": "r²SCAN+U (U = 1.7 eV on Mn)", "starting_structure": "a calculated one from the Materials Project", "slab": {"atoms": 78, "thickness_A": 18.3, "surface_cell": {"a": 5.27, "b": 10.05, "gamma": 90.0}}}, "ground_state": {"method": "r²SCAN+U", "program": "dft", "energy_above_hull_meV_per_atom": 28, "magnetic_order": "antiferromagnetic"}, "notes_on_the_results": {"notes": ["In HSE06 the crystal and the slab may have their open shells in different states, so its band edges are less sure."]}, "run_times": {"this_property": ["The learned potential PET-OMat, first guess at the structure, which DFT may not use (26 atoms): 13 s on 4 vCPUs (Intel Xeon).", "The learned potential PET-OMat, screening and relaxations of candidate slabs, 4 runs: from 52 s (at most 96 atoms, 1 face) to 5.5 min (at most 200 atoms, 8 faces) on 16 vCPUs, summing to 12 min.", "r²SCAN+U relaxation in a fixed cell, 9 runs (spin-polarised): from 41 s (26 atoms, 48 k-points, 6 steps) to 4.3 min (78 atoms, 12 k-points, cell with vacuum, 7 steps) on 16 vCPUs, summing to 19 min.", "r²SCAN+U single point, 3 runs (26 atoms, spin-polarised): from 86 s (32 k-points) to 2.6 min (40 k-points) on 4 vCPUs (Intel Xeon), summing to 5.8 min.", "r²SCAN+U single point, 9 runs (spin-polarised, cell with vacuum): from 21 s (52 atoms, 6 k-points) to 3.9 min (78 atoms, 8 k-points) on 16 vCPUs, summing to 15 min.", "r²SCAN+U single point with band energies, 3 runs (spin-polarised, cell with vacuum): from 4.2 min (78 atoms, 16 k-points, bands at 29 k-points) to 5.6 min (78 atoms, 8 k-points, bands at 22 k-points) on 16 vCPUs, summing to 15 min.", "r²SCAN+U single point with band energies (26 atoms, 24 k-points, bands at 1 k-point, spin-polarised): 83 s on 4 vCPUs (Intel Xeon).", "HSE06 single point with band energies (26 atoms, 24 k-points, bands at 2 k-points, spin-polarised): 2.6 min on 16 vCPUs (Intel Xeon).", "HSE06 single point, 2 runs (52 atoms, 6 k-points, spin-polarised, cell with vacuum): 28 to 79 min each on 16 vCPUs.", "HSE06 single point (78 atoms, 3 k-points, spin-polarised, cell with vacuum): 76 min on 32 vCPUs (Intel Xeon).", "Together these used 87 vCPU-hours.", "These runs were for 3 cuts of its faces together."]}}